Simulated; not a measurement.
{"formula": "C10H8MnN14", "space_group": "P-1", "property": "relaxed structure and formation energy", "method": {"name": "r²SCAN+rVV10", "program": "dft", "known_error": "On molecular and organic crystals with hydrogen in our tests, none with a Hubbard U, it put 14 formation energies 0.1 eV per atom below their measured enthalpies, and made volumes 5% too small, on average. Its competing phases and elements may have used any of our builds. Put on one zero, their energies agreed within 0.13 meV per atom in nine of ten, but about one magnetic run in fifty ended in another state."}, "notes": ["The hull is built from a list of measured and predicted phases of these elements, in the same method. Most of those were relaxed by a learned potential and then loosely by DFT, which in a few left the potential's cell as it was.", "In our tests the cohesive energies of 22 transition metals missed by 0.4 eV per atom on average, and a compound carries its elements' errors in proportion.", "The formation energy leaves out zero-point energy, which matters with so much hydrogen.", "An organic compound can lie far above the hull and still keep, since its bonds change only over high barriers.", "The groups are judged by their atoms' distances, and leave out bonds to metals.", "A label such as C1 counts that element's sites, in the structure's order.", "Our list of phases has no other structure of this formula, so none was compared.", "r²SCAN makes azides too stable beside N₂. In our tests without dispersion, 11 metal azides all came out below their measured formation enthalpies (Gray and Waddington, 1956, Proc. R. Soc. Lond. A 235, 106), by 0.5 to 1.1 eV for each N₃ group. So an azide can seem stable though the real one would release energy by giving off N₂.", "Its gap is called direct or indirect in the zone of the magnetic cell, which is twice as large as the crystal's primitive cell and folds its bands.", "Without a U, the gap in r²SCAN+rVV10 of a compound with moments on an open d shell can be several times too narrow.", "r²SCAN+rVV10 can choose the wrong magnetic order, or give one to a crystal that really has none."], "values": {"formation_energy_eV_per_atom": 0.189, "energy_above_hull_meV_per_atom": 376, "cohesive_energy_eV_per_atom": 4.85, "band_gap_eV": 1.6, "gap_is_direct": false, "least_direct_gap_eV": 1.62, "density_g_per_cm3": 1.73, "volume_Å3_per_atom": 11.02, "magnetic_order": "antiferromagnetic", "kind_of_order_is_decided_in_this_method": true, "net_moment_μB_per_formula_unit": 0.0, "covalent_groups_of_non_metals_per_formula_unit": {"C5H4N4": 2, "N3": 2}, "dimensions_of_bonding": 1, "is_polar": false, "nearest_neighbours_Å": {"C–H": 1.08, "N–N": 1.13, "C–N": 1.34, "C–C": 1.38, "Mn–N": 2.19}, "neighbours": {"Mn": "6 N at 2.19 to 2.25 Å [MnN₆ octahedron, angles 81 to 100°; 2 more N at 2.95 to 3.01 Å]", "C1, C2, C3 and C8": "1 H at 1.08 Å, 1 N at 1.34 Å and 1 C at 1.38 Å (N–C–C 123 to 124°)", "C4, C6, C7 and C10": "1 H at 1.08 Å and 2 C at 1.38 to 1.40 Å (C–C–C 118 to 119°)", "C5 and C9": "2 C at 1.39 to 1.40 Å and 1 N at 1.40 Å", "N1, N3 and N8": "1 N at 1.13 to 1.16 Å", "N2 and N9": "1 N at 1.17 to 1.18 Å and 1 Mn at 2.19 to 2.20 Å (N–N–Mn 119 to 124°)", "N4": "1 N at 1.20 Å and 2 Mn at 2.19 Å", "N5, N6, N7 and N11": "2 N at 1.13 to 1.24 Å (171 to 180° apart)", "N10 and N13": "2 C at 1.34 Å (118° apart) and 1 Mn at 2.21 to 2.25 Å", "N12 and N14": "1 N at 1.23 to 1.24 Å and 1 C at 1.40 Å (N–N–C 119°)", "H1, H2, H3, H4, H5, H6, H7 and H8": "1 C at 1.08 Å"}, "shortest_distances_of_other_pairs_Å": {"Mn–Mn": 3.32}, "lowest_mixture_of_other_formulas": [{"formula": "C3H6N6", "space_group": "P2_1/c", "share_of_atoms": 0.606, "formation_energy_eV_per_atom": -0.23}, {"formula": "C", "share_of_atoms": 0.182}, {"formula": "N2", "space_group": "P4_2/mnm", "share_of_atoms": 0.151, "formation_energy_eV_per_atom": -0.047, "structure_is_from": "the Materials Project"}, {"formula": "MnN", "space_group": "Fm-3m", "share_of_atoms": 0.061, "formation_energy_eV_per_atom": -0.664, "structure_is_from": "the Materials Project"}], "energy_above_that_mixture_meV_per_atom": 376}, "structure": {"cell": {"a": 8.172, "b": 8.155, "c": 11.838, "alpha": 83.24, "beta": 69.85, "gamma": 79.85}, "sites": [["Mn", "2i", 0.0374, 0.2966, 0.4802], ["C", "2i", 0.217, 0.7923, 0.2589], ["C", "2i", 0.2894, 0.3306, 0.2154], ["C", "2i", 0.3577, 0.7609, 0.3993], ["C", "2i", 0.3579, 0.8527, 0.1709], ["C", "2i", 0.3993, 0.6699, 0.8611], ["C", "2i", 0.3985, 0.6965, 0.7424], ["C", "2i", 0.4408, 0.3433, 0.118], ["C", "2i", 0.4426, 0.2922, 0.3487], ["C", "2i", 0.4953, 0.1326, 0.7988], ["C", "2i", 0.495, 0.1795, 0.6815], ["N", "2i", 0.0367, 0.315, 0.0478], ["N", "2i", 0.0428, 0.843, 0.6347], ["N", "2i", 0.0921, 0.0348, 0.8639], ["N", "2i", 0.0951, 0.4718, 0.5834], ["N", "2i", 0.105, 0.9669, 0.6022], ["N", "2i", 0.1133, 0.4424, 0.6803], ["N", "2i", 0.1043, 0.673, 0.9488], ["N", "2i", 0.1313, 0.4137, 0.7736], ["N", "2i", 0.1678, 0.0907, 0.57], ["N", "2i", 0.2144, 0.7478, 0.3722], ["N", "2i", 0.2223, 0.0566, 0.8687], ["N", "2i", 0.2493, 0.6584, 0.9629], ["N", "2i", 0.2884, 0.3058, 0.3295], ["N", "2i", 0.3558, 0.0701, 0.8905], ["H", "2i", 0.1003, 0.7807, 0.2386], ["H", "2i", 0.1637, 0.3387, 0.2019], ["H", "2i", 0.2773, 0.7086, 0.7217], ["H", "2i", 0.3539, 0.89, 0.081], ["H", "2i", 0.3508, 0.7219, 0.4914], ["H", "2i", 0.3841, 0.1685, 0.6539], ["H", "2i", 0.4351, 0.3621, 0.0273], ["H", "2i", 0.4359, 0.2704, 0.4422]], "relaxed_in": "r²SCAN+rVV10", "before_relaxation": {"source": "a measured one from the Crystallography Open Database", "space_group": "P-1", "cell": {"a": 8.245, "b": 8.305, "c": 11.944, "alpha": 82.61, "beta": 69.91, "gamma": 80.75}, "sites": [["Mn", "2i", 0.0349, 0.2987, 0.4808], ["C", "2i", 0.2197, 0.7958, 0.259], ["C", "2i", 0.2882, 0.3301, 0.2158], ["C", "2i", 0.3592, 0.7674, 0.397], ["C", "2i", 0.3604, 0.8529, 0.1701], ["C", "2i", 0.4043, 0.6706, 0.8608], ["C", "2i", 0.4037, 0.6923, 0.7437], ["C", "2i", 0.4379, 0.3403, 0.1191], ["C", "2i", 0.4391, 0.299, 0.3471], ["C", "2i", 0.4932, 0.1331, 0.8012], ["C", "2i", 0.4934, 0.1765, 0.6851], ["N", "2i", 0.0249, 0.3162, 0.0523], ["N", "2i", 0.0468, 0.843, 0.6345], ["N", "2i", 0.0946, 0.0381, 0.8635], ["N", "2i", 0.0949, 0.4716, 0.5836], ["N", "2i", 0.1058, 0.9673, 0.6017], ["N", "2i", 0.1108, 0.4415, 0.6809], ["N", "2i", 0.1123, 0.6731, 0.947], ["N", "2i", 0.1273, 0.4127, 0.7734], ["N", "2i", 0.1668, 0.0912, 0.5703], ["N", "2i", 0.2158, 0.754, 0.3718], ["N", "2i", 0.2216, 0.0591, 0.8712], ["N", "2i", 0.2559, 0.6603, 0.9639], ["N", "2i", 0.2856, 0.3101, 0.3294], ["N", "2i", 0.3535, 0.0731, 0.8958], ["H", "2i", 0.122, 0.7857, 0.2395], ["H", "2i", 0.1831, 0.3373, 0.2015], ["H", "2i", 0.3003, 0.7008, 0.727], ["H", "2i", 0.3574, 0.8812, 0.0929], ["H", "2i", 0.3594, 0.7369, 0.4747], ["H", "2i", 0.3972, 0.1681, 0.6634], ["H", "2i", 0.4335, 0.3544, 0.0416], ["H", "2i", 0.4397, 0.2846, 0.4255]]}}, "measured": ["Measured at 100 K: a = 8.245 Å, b = 8.305 Å, c = 11.944 Å, α = 82.61°, β = 69.91° and γ = 80.75° (Mautner et al., Dalton transactions, 2015; COD 7036619). The relaxed volume is 3.7% smaller. In the measured cell, the relaxed fractional coordinates put every atom but H within 0.10 Å of its measured place, and every H within 0.22 Å. A measured place of H is often rough, above all where it was found with X-rays, which hardly see H and put it too near the atom that it is bonded to."], "notes_on_the_results": {"notes": ["DFT reaches this structure both by itself and after a learned potential has taken the relaxation's first steps. No distortion of lower symmetry was looked for, except any that an order of spins or orbitals brings, so the crystal may be unstable against one.", "Through its 6 N, Mn shares an edge with 1 Mn. That count leaves out C.", "The strongest bonds, judged by their lengths, form chains, and the shortest contact between those is H–H at 2.16 Å. Between atoms other than H it is N–N at 2.99 Å.", "The formation energy is relative to antiferromagnetic δ-Mn (lower in r²SCAN+rVV10 than its usual form), graphite, N₂ molecules and H₂ molecules."]}, "run_times": {"relaxation_and_ground_state": ["The learned potential PET-OMat, first guess at the structure, which DFT may not use (66 atoms): 40 s on 4 vCPUs (Intel Xeon).", "r²SCAN+rVV10 single point, 24 runs (spin-polarised): from 12 s to 29 s (both of those: 66 atoms, 18 k-points, light settings) on 16 vCPUs (AMD EPYC), summing to 7.7 min.", "r²SCAN+rVV10 relaxation, 6 runs (spin-polarised): from 31 s (66 atoms, 18 k-points, 2 steps) to 4.0 min (66 atoms, 48 k-points, 15 steps) on 16 vCPUs (AMD EPYC), summing to 10 min.", "r²SCAN+rVV10 single point with band energies, 3 runs (132 atoms, 30 k-points, spin-polarised): from 98 s (bands at 15 k-points) to 2.5 min (bands at 30 k-points) on 16 vCPUs (AMD EPYC), summing to 6.4 min.", "Together these used 6.6 vCPU-hours."]}}